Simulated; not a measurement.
{"step": "SiClN(CH3)2* → SiN(CH3)2* + Cl*", "face": "CoSi₂(111)", "about": "Part of a network of reactions for the thermal atomic layer deposition of CoSi2 on itself. The slab was cut from the crystal at rev-vdW-DF2's lattice (a = 5.349 Å), and is 10.7 Å thick, with its lowest 50% of atoms held and Si outermost. In rev-vdW-DF2 it had the lowest surface energy of 18 endings of 9 low-index faces that aren't polar, each in its smallest cell, at chemical potentials midway between those of the film's equilibria with its two neighbouring solids. In rev-vdW-DF2's tests of this slab with Cl, CO and an adatom, a finer k-mesh than the energies' moved an energy of adsorption by up to 0.02 eV (1.6%), a wider cell (where the site was the same) by 0.01 eV (1.2%), and more held layers by 0.09 eV (7.5%), where the percentages are of those energies' mean size.", "method": "Plane-wave PAW DFT in our DFT code. rev-vdW-DF2 made the structures and vibrations, from starts that learned potentials proposed, and r²SCAN+rVV10, optB88-vdW and RPBE are single points on those structures. optB88-vdW is close kin to rev-vdW-DF2, so their agreement shows little, and RPBE has no dispersion, so it binds large fragments too weakly. A star marks what is adsorbed. Each fragment is alone in its cell on a clean face, where a film that grows is crowded and rough. Energies are electronic, with no zero-point energy unless they say so. The slab is Co36Si72, with its lowest 54 atoms held, in a cell of 1.12 nm² by 27.5 Å, with a dipole correction. Its k-mesh is 2×2 shifted for structures and 3×3 shifted for energies, which are extrapolated from a Gaussian smearing of 0.2 eV. Each energy had a search for lower electronic states. rev-vdW-DF2's also tested for a magnet, and the other methods have spin only where it found one. Wavenumbers are with the slab held still, so by the reduced mass the stretch of a bond to one of its atoms is too low, by up to about half where that atom is much the lighter. Reactants and products are each at their lowest found, and apart, from runs that aren't among those timed here. Atoms count as bonded within 1.22 times the sum of their covalent radii plus 0.1 Å, and hollows of different stacking aren't told apart.", "search": "The learned potential PET-MAD began 18 scans and 40 guesses with the bonds half made, and refined the lowest, which it also tried at 24 other places. Another learned potential climbed from 32 copies of the lowest tops. DFT tried 3 of the lowest paths, and a lower one may exist. Moves between sites and conformers are taken to be faster than the step. One calculator jumped between all these structures, which is the likely cause of any warning on its trajectory's energy.", "known_errors": ["Against 15 barriers of small molecules on Ru, Rh, Ir and NiAl, derived from measurements (three are those of functionals that match molecular beams, one of them RPBE), the mean absolute error was 0.41 eV (46% of the mean size) in rev-vdW-DF2, 0.50 (55%) in r²SCAN+rVV10, 0.35 (39%) in optB88-vdW and 0.16 (18%) in RPBE. On average rev-vdW-DF2 put the 7 from the gas 0.56 eV (77%) too low, the 5 splittings on the surface 0.29 eV (31%) too low and the 3 recombinations 0.28 eV (22%) too high. In rev-vdW-DF2, 29 differences between them of over 0.2 eV (0.87 on average) were 58% off, and 86% had the right sign. So rev-vdW-DF2 missed our pass mark (0.2 eV and 25%, with differences under 50% off and 85% right in sign). RPBE met it. Trends between faces are barely tested. No measured case had a halogen, a precursor or a large ligand, or was on Mo or a silicide.", "A random 162 steps were searched again on PET-MAD alone, about three times as hard and from another seed. In rev-vdW-DF2 its top was over 0.1 eV lower (about 14% of a typical barrier) in 24, and that much higher in 11. Only 10 of the lower ones were converged saddles that lead to the products, and those were at most 0.5 eV lower.", "As a test of the program alone, VASP made r²SCAN+rVV10 single points on the same structures for 1099 steps of smaller fragments without spin. Its barriers differed from our DFT code's by a mean 0.004 eV (0.6% of their mean size), and by at most 0.03."], "outcome": "In DFT a rough band between a minimum of the reactants and one of the products showed no saddle above both, so the top is the highest minimum on it.", "top_above_the_reactants_eV": {"rev-vdW-DF2": 0.7, "r²SCAN+rVV10": 0.72, "optB88-vdW": 0.69, "RPBE": 0.44, "range": "0.28 eV, 44% of their mean size (0.03 eV without RPBE)"}, "reaction_energy_eV": {"rev-vdW-DF2": 0.3, "r²SCAN+rVV10": 0.07, "optB88-vdW": 0.45, "RPBE": -0.01, "range": "0.46 eV, 222% of their mean size (0.38 eV without RPBE)", "signs": "too near zero to tell"}, "rates": {"about": "By transition-state theory, at kT/h over the highest in free energy of the top and the two sides, with no tunnelling, diffusion or count of equivalent paths. Where two fragments meet, a constant is per site, and is to be multiplied by both coverages. The adsorbate's atoms vibrate harmonically on a rigid slab, with imaginary modes and those under 50 cm⁻¹ raised to that, which understates the entropy of what is loosely bound.", "°C": [200, 300, 400], "forward": {"rev-vdW-DF2_zero_point_change_to_the_top_eV": -0.03, "rev-vdW-DF2_prefactor_over_the_top_at_300_°C_per_s": "5.7e+14", "log10_rate_constant_per_s": {"rev-vdW-DF2": [7.5, 8.9, 9.9], "r²SCAN+rVV10": [7.3, 8.8, 9.8], "optB88-vdW": [7.7, 9.0, 10.0], "RPBE": [10.3, 11.2, 11.8], "range": [3.0, 2.4, 2.0], "range_without_RPBE": [0.4, 0.2, 0.2]}}, "backward": {"rev-vdW-DF2_zero_point_change_to_the_top_eV": 0.0, "rev-vdW-DF2_prefactor_over_the_top_at_300_°C_per_s": "7.3e+13", "log10_rate_constant_per_s": {"rev-vdW-DF2": [9.5, 10.4, 11.0], "r²SCAN+rVV10": [6.9, 8.2, 9.1], "optB88-vdW": [11.2, 11.7, 12.1], "RPBE": [8.9, 9.9, 10.6], "range": [4.3, 3.5, 3.0], "range_without_RPBE": [4.3, 3.5, 3.0]}}}, "in_rev-vdW-DF2": {"apart": {"SiClN(CH3)2*": "N to 1 Si; Si to 1 Co and 3 Si", "SiN(CH3)2*": "Si to 3 Co and 4 Si", "Cl*": "Cl to 1 Co and 1 Si"}, "along_the_path": {"before": {"eV_against_the_top_on_the_structures_mesh": -0.7, "parting_Si10–Cl11_Å": 2.09, "bonded": "N to 1 Si; Si to 1 Co and 3 Si"}, "top": {"eV_against_the_top_on_the_structures_mesh": 0.0, "parting_Si10–Cl11_Å": 3.23, "bonded": "Si to 1 Co and 2 Si; Cl to 1 Si"}, "after": {"eV_against_the_top_on_the_structures_mesh": 0.0, "parting_Si10–Cl11_Å": 3.23, "bonded": "Si to 1 Co and 2 Si; Cl to 1 Si"}}, "at_the_top": {"bonds_to_the_slab_Å": {"Si10–Co(s)": [2.16], "Si10–Si(s)": [2.4, 2.43], "Cl11–Si(s)": [2.16]}, "own_bonds_Å": {"C1–N5": 1.46, "N5–C6": 1.46, "N5–Si10": 1.69}, "bader_charge_e": -0.31, "bader_charges_e": {"C1": 0.34, "N5": -1.47, "C6": 0.34, "Si10": 1.08, "Cl11": -0.74}, "work_function_eV": {"clean": 5.15, "with_it": 4.27}, "d_band_centre_of_the_bonded_atoms_when_clean_eV": -1.26, "largest_move_of_a_slab_atom_Å": 0.12, "wavenumbers_cm-1": "28 45 62 68 74 97 154 168 189 197 270 294 301 396 710 988 1042 1073 1123 1145 1277 1395 1420 1421 1433 1438 1463 2911 2914 2962 2967 3022 3023", "structure_Å": "C1 0.00 0.00 3.73; H2 0.54 -0.30 4.64; H3 -0.87 0.62 4.01; H4 0.67 0.61 3.11; N5 -0.44 -1.18 2.99; C6 -1.30 -2.08 3.76; H7 -1.56 -2.97 3.17; H8 -2.23 -1.57 4.05; H9 -0.77 -2.41 4.68; Si10 -0.05 -1.45 1.37; Cl11 2.65 -2.99 2.25; Co(s) 0.66 -1.83 -0.63; Si(s) -1.36 -2.98 0.05; Si(s) 0.64 0.46 0.04; Si(s) 2.56 -2.94 0.09"}}, "notes": ["Another path has a saddle in rev-vdW-DF2, at +0.04 eV from this top."], "run_times": ["a search for a fragment's poses with the learned potential PET-MAD (119 atoms): 2,549 s on 16 vCPUs (Intel Xeon).", "a search for a step's saddles with the learned potential PET-MAD (119 atoms): 1,218 s on 16 vCPUs (Intel Xeon).", "rev-vdW-DF2 search for a saddle and its ends in our DFT code, with the learned potential PET-MAD choosing the steps, 2 runs (119 atoms): 699 to 14,449 s each on 16 vCPUs (Intel Xeon).", "rev-vdW-DF2 relaxation of a slab in our DFT code (108 atoms): 32 s on 16 vCPUs (AMD EPYC).", "rev-vdW-DF2 single point on a slab in our DFT code, with a search for lower electronic states, 3 runs (108 to 119 atoms): 19 to 245 s each on 16 vCPUs (AMD EPYC).", "r²SCAN+rVV10 single point on a slab in our DFT code, with a search for lower electronic states, 2 runs (108 to 119 atoms): 115 to 609 s each on 16 vCPUs (AMD EPYC, Intel Xeon).", "optB88-vdW single point on a slab in our DFT code, with a search for lower electronic states, 2 runs (108 to 119 atoms): 45 to 85 s each on 16 vCPUs (AMD EPYC, Intel Xeon).", "RPBE single point on a slab in our DFT code, with a search for lower electronic states, 2 runs (108 to 119 atoms): 34 to 57 s each on 16 vCPUs (AMD EPYC).", "searches for saddles and their ends with a learned potential, and not DFT (119 atoms): 20 s on one shared H100.", "rev-vdW-DF2 force constants of an adsorbate by finite differences in our DFT code, 2 runs (119 atoms): 560 s each on 16 vCPUs (AMD EPYC)."]}